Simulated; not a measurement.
{"formula": "MgCd4Te5", "space_group": "R3m", "property": "second-order optical susceptibility", "method": {"name": "r²SCAN perturbation theory to third order, for the electrons at low frequency with the ions held, on the structure from r²SCAN+rVV10", "program": "The DFT code, with our own scripts for the figures over directions", "known_error": "In our tests on CdTe, ZnGeP₂, GaAs and ZnO, whose gaps in r²SCAN are under 1.5 eV, the largest entries were 1.2, 1.2, 1.35 and 3.2 times those measured with infrared light (ZnO's by Zu et al., arXiv:2304.14532), and a smaller entry was far rougher."}, "notes": ["The response has local fields but no excitons, and keeps r²SCAN's own gap, which is about 1.4 eV on its k-mesh, though a mesh can miss the band edges.", "d is half of χ⁽²⁾, in Voigt's notation with x along a and z along c. Symmetry, and Kleinman's at low frequency, gives the entries that aren't listed, and all change sign in the inverted crystal.", "A powder's d is Kurtz and Perry's root mean square over orientations, which ignores phase matching. The largest d is a size, without its sign.", "The values leave out spin–orbit coupling.", "The remaining notes are on the crystal's structure and ground state.", "The gap in r²SCAN+rVV10 is typically 20 to 30% too narrow, by our tests.", "With spin–orbit coupling a gap in r²SCAN+rVV10 is usually too narrow, so it needn't be nearer the real one than the gap without."], "values": {"powder_d_pm_per_V": 42.8, "largest_d_with_pump_and_harmonic_polarised_alike_pm_per_V": 60.4, "light_polarised_for_that_d": "at θ = 71° from z and φ = −30° from x", "d_pm_per_V": {"d33": -52.1, "d22": 43.9, "d31": 28.8}, "refractive_indices_for_light_polarised": {"across c": 2.632, "along c": 2.607}, "miller_ratio_pm_per_V": 0.211}, "structure": {"cell": {"a": 4.601, "c": 56.287}, "sites": [["Mg", "3a", 0, 0, 0], ["Cd", "3a", 0, 0, 0.1998], ["Cd", "3a", 0, 0, 0.3991], ["Cd", "3a", 0, 0, 0.6001], ["Cd", "3a", 0, 0, 0.7995], ["Te", "3a", 0, 0, 0.1496], ["Te", "3a", 0, 0, 0.3488], ["Te", "3a", 0, 0, 0.5499], ["Te", "3a", 0, 0, 0.7493], ["Te", "3a", 0, 0, 0.9504]], "relaxed_in": "r²SCAN+rVV10", "starting_structure": "a calculated one from the Alexandria database"}, "ground_state": {"method": "r²SCAN+rVV10", "program": "dft", "energy_above_hull_meV_per_atom": 1, "magnetic_order": "none"}, "notes_on_the_results": {"notes": ["Miller's ratio is the powder's d over the cube of the mean linear susceptibility. The run bounds its own numerical error at 0.01 pm/V in an entry of d."]}, "run_times": {"this_property": ["r²SCAN DFPT Raman tensors and χ⁽²⁾ with their ground state (10 atoms, 25 k-points, 675-point k-mesh for the density and further k-points of its own for the field's response): 23 min on 16 vCPUs (AMD EPYC)."]}}